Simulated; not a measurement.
{"formula": "Na4CoCr3O8", "space_group": "C2/m", "property": "magnetic ground state among collinear orders", "method": {"name": "r²SCAN+U (U = 2.3 eV on Co and 1 eV on Cr)", "program": "dft", "known_error": "On oxides and halides with a U in our tests, it told rightly whether a magnet has a net moment or is an antiferromagnet in 158 of 184, missed measured ordered moments by 0.3 μB on average, and gave an order to 10 of 11 that really have none. Its competing phases and elements may have used any of our builds. Put on one zero, their energies agreed within 0.13 meV per atom in nine of ten, but about one magnetic run in fifty ended in another state."}, "notes": ["The moments are spins alone, and a site's is that within a sphere whose radius is about 0.4 of its atom's shortest bond.", "A label such as Cr2 counts that element's sites, in the structure's order.", "In our tests on oxides, the gap in r²SCAN with a U missed measured ones by 0.5 eV on average, and was about as often too wide as too narrow."], "caution": "Some of these results are doubtful; see the notes after them.", "values": {"magnetic_order": "ferrimagnetic", "kind_of_order_is_decided_in_this_method": true, "net_moment_μB_per_formula_unit": 3.0, "magnetisation_T": 0.22, "site_moments_μB": {"Co": 0.04, "Cr2": 2.45, "Cr1": -2.43}, "list_of_orders": [{"order": "spins opposed in 2/3 of the Cr–Cr pairs at 2.96 Å, 2/3 at 5.14 Å and 1/3 at 5.53 Å", "energy_meV_per_magnetic_atom": -15.6}, {"order": "the ground state's order (spins opposed in 2/3 of the Cr–Cr pairs at 2.96 Å, 2/3 at 5.14 Å and 2/3 at 5.53 Å)", "energy_meV_per_magnetic_atom": -15.6}, {"order": "spins opposed in 2/3 of the Cr–Cr pairs at 2.96 Å, 1/3 at 5.14 Å and 1/3 at 5.53 Å", "energy_meV_per_magnetic_atom": -12.9}, {"order": "spins opposed in 2/3 of the Cr–Cr pairs at 2.96 Å, 1/3 at 5.14 Å and 2/3 at 5.53 Å", "energy_meV_per_magnetic_atom": -12.9}, {"order": "parallel spins", "energy_meV_per_magnetic_atom": 0}]}, "structure": {"cell": {"a": 10.214, "b": 5.93, "c": 6.271, "beta": 122.77}, "sites": [["Na", "2a", 0, 0, 0], ["Na", "2b", 0, 0.5, 0], ["Na", "4e", 0.25, 0.25, 0], ["Co", "2c", 0, 0, 0.5], ["Cr", "2d", 0, 0.5, 0.5], ["Cr", "4f", 0.25, 0.25, 0.5], ["O", "4i", 0.2296, 0, 0.696], ["O", "4i", 0.2663, 0, 0.2997], ["O", "8j", 0.0164, 0.246, 0.3033]], "relaxed_in": "r²SCAN+U (U = 2.3 eV on Co and 1 eV on Cr)", "starting_structure": "a calculated one from the Alexandria database"}, "ground_state": {"method": "r²SCAN+U", "program": "dft", "energy_above_hull_meV_per_atom": 8}, "notes_on_the_results": {"notes": ["By their coarse meshes of k-points, the list's energies can be several meV off.", "The crystal's structure is within 0.1 Å of space group R-3m.", "The crystal's relaxation began in space group R-3m with 16 atoms in the primitive cell, and didn't keep that symmetry.", "Spins are opposed in all of the Cr1–Cr2 pairs at 2.95 Å and in none of the Cr2–Cr2 pairs at 2.97 Å.", "This is the lowest state found from 13 collinear starts. The list's distances and energies, per Cr, are from rougher runs with fewer k-points, on the structure relaxed from parallel spins. With the two compared states relaxed and with the full k-points, this state lies 17.7 meV per Cr below parallel spins. The order that is lowest in the list has no final run to set against this one, so the pattern of the opposed spins is in doubt. The list leaves out further states, from −5.4 up.", "By our own fit to the orders' energies, the Cr–Cr pairs at 2.96 Å favour opposed spins, yet this order has 1/3 of them parallel. So a non-collinear order, which this search leaves out, is likely to be lower.", "A run that starts from free atoms' orbitals, with high parallel spins, ends instead in another insulating state with moments of 3.1 μB. That lies 37 meV per atom above the lowest state that a search of the orbitals finds, with both on a starting guess that a learned potential had relaxed and DFT hadn't."]}}